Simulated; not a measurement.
{"formula": "Zr4In2BN", "space_group": "P-3m1", "property": "Bader charges", "method": {"name": "r²SCAN, with Bader's analysis of the density", "program": "our DFT code", "known_error": "In our tests on over 100 crystals, our DFT code's and VASP's mean charges of an element differed by 0.01 e in the median, and by about 0.3 e at most, in perchlorates, where our DFT code's match a calculation with all the electrons."}, "notes": ["A Bader charge is not an oxidation state: in a salt it's usually smaller, and in an alloy it also counts how the atoms share the space.", "Our own script averages the atoms' charges, and gives any maximum of the density on a bond between two like atoms of a non-metal or metalloid to those atoms.", "Electrons between the atoms, as in an electride, count as an atom's unless the density has a maximum there."], "values": {"mean_charges_e": {"Zr": 1.5, "In": -0.94, "B": -2.12, "N": -2.01}, "mean_basin_volumes_Å3": {"Zr": 15.2, "In": 29.5, "B": 16.4, "N": 13.2}}, "structure": {"cell": {"a": 3.392, "c": 14.972}, "sites": [["Zr", "2d", "1/3", "2/3", 0.0869], ["Zr", "2d", "1/3", "2/3", 0.4205], ["In", "2d", "1/3", "2/3", 0.7442], ["B", "1a", 0, 0, 0], ["N", "1b", 0, 0, 0.5]], "relaxed_in": "r²SCAN", "starting_structure": "a calculated one from the Open Quantum Materials Database"}, "ground_state": {"method": "r²SCAN", "program": "our DFT code", "energy_above_hull_meV_per_atom": 70, "magnetic_order": "none"}, "run_times": {"this_property": ["Our DFT code, r²SCAN single point with Bader charges (8 atoms, 900 k-points): 21 s on 4 vCPUs (Intel Xeon)."]}}